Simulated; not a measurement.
{"formula": "TaN", "space_group": "Fm-3m", "property": "pair of antisites", "of": {"defect": "N and Ta on each other's sites", "charge": 0}, "method": {"name": "r²SCAN supercell, relaxed in a fixed cell", "program": "dft", "known_error": "It wasn't checked against measurement; in seven tests a larger cell changed it by up to 0.34 eV, and may change it by more where the two atoms aren't neighbours or leave their sites."}, "notes": ["The values leave out spin–orbit coupling."], "structure": {"cell": {"a": 4.396}, "sites": [["Ta", "4a", 0, 0, 0], ["N", "4b", 0.5, 0.5, 0.5]], "relaxed_in": "r²SCAN", "starting_structure": "a calculated one from the Materials Project"}, "values": {"energy_to_exchange_two_nearby_atoms_eV": null}, "ground_state": {"method": "r²SCAN", "program": "dft", "energy_above_hull_meV_per_atom": 397, "magnetic_order": "none"}, "notes_on_the_results": {"notes": ["Its energy isn't settled. The crystal itself has a lower form, into which the defect lets it relax. With both atoms back on their own sites, the supercell of 54 atoms relaxes to 58 meV per atom under the crystal, or 3.12 eV in all. There N has moved furthest, by 0.36 Å, and to within 0.1 Å the space group is R3m. The electrons or holes that it frees crowd the bands of so small a supercell, which can make its energy far too high. In a supercell of 54 atoms that repeats every 9.3 Å, the calculation gave 13.92 eV for the exchange of N–Ta (3.81 Å). The swap is set against the supercell relaxed without it, which lies 3.12 eV under the undistorted crystal. A lone swap's energy in this crystal may be very different, so nothing here counts as a value. A learned potential (PET-OMat) finds the crystal itself ready to distort, as DFT does, so DFT started from the undistorted crystal. Other minima weren't looked for, and one may be lower.", "The remaining notes are on the crystal's structure and ground state.", "The crystal lies 397 meV per atom above another structure of this formula, a measured one (COD 2106407) in space group P-62m."]}, "run_times": {"this_property": ["The learned potential PET-OMat, relaxations of a supercell with an antisite pair, 2 runs (54 atoms, 1 defect position): 24 to 30 s each on 16 vCPUs (AMD EPYC).", "r²SCAN relaxation in a fixed cell, 3 runs (54 atoms, 3×3×3 k-mesh): from 3.0 min (12 steps) to 9.4 min (17 steps) on 16 vCPUs, summing to 20 min.", "r²SCAN single point, 6 runs (54 atoms): from 36 s (3×3×3 k-mesh, spin-polarised) to 1.9 min (7×7×7 k-mesh) on 16 vCPUs, summing to 5.7 min.", "r²SCAN single point, 2 runs (2 atoms): 1 s (9×9×9 k-mesh) and 2 s (21×21×21 k-mesh) on 4 vCPUs (AMD EPYC).", "Together these used 7.0 vCPU-hours.", "Its runs, timed or not, include those on the perfect crystal."]}}